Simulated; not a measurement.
{"formula": "UMoC2", "space_group": "Pnma", "property": "surface energy and work function", "of": {"face": "(1 0 0)", "termination": "UMo, with C at 0.49 Å beneath it as cut"}, "method": {"name": "r²SCAN on a slab", "program": "dft", "known_error": "In our r²SCAN tests on four faces of Fe and Ni, work functions were 0.25 to 1.0 eV too low, and Fe's mean surface energy matched measurement; other magnets' are untested."}, "notes": ["The slab was started in the crystal's magnetic order, and no other was tried at the face.", "Its f electrons can settle in other orbitals than the crystal's, which isn't checked directly. In our tests that moved a metal's surface energy by about 0.1 J/m², and made an oxide's far too high.", "The surface stress is rough: in our test on one face of a metal, it went from 0.8 to 1.9 N/m with the mesh and the thickness.", "The moments are sizes, for each element's outermost atoms, however deep those lie. Each is within a sphere whose radius is about 0.4 of its atom's shortest bond, so a change in that bond at the face changes the value by that alone.", "The slab is bare and stoichiometric. A learned potential (PET-OMat) chose its cut and starting positions, from which r²SCAN relaxed it. A reconstruction may have been missed, and no other thickness was tried.", "The values leave out spin–orbit coupling.", "The remaining notes are on the crystal's structure and ground state.", "A partly filled 5f shell has several states in r²SCAN, and a calculation can end in one that is up to 0.1 eV per atom above the lowest, with another gap and another ranking of the magnetic orders. In our tests, r²SCAN's volumes for metals with moments on uranium ran from 4% too small to 7% too large. In our tests against measurement, r²SCAN bound uranium's carbides too weakly, by 0.05 to 0.3 eV per atom, and most where they have least carbon.", "DFT can miss strong correlation in the 5f bands of uranium, so the real states at the Fermi level may be quite different.", "r²SCAN can give a metal moments that are too large, or that the real one lacks, and can choose the wrong order."], "caution": "The crystal's structure or ground state is in some doubt; see the notes after the results.", "values": {"surface_energy_J_per_m2": 3.24, "work_function_eV": 3.47, "tensile_surface_stress_averaged_over_directions_N_per_m": 0.6, "outer_atoms_move_out_from_slab_middle_A": {"U": -0.08, "Mo": -0.2}, "moment_within_spheres_of_topmost_atoms_μB": {"U": 1.81}, "their_moment_within_spheres_in_the_crystal_μB": {"U": 0.89}}, "structure": {"cell": {"a": 5.689, "b": 3.248, "c": 10.977}, "sites": [["U", "4c", 0.0791, 0.25, 0.1421], ["Mo", "4c", 0.4217, 0.25, 0.8986], ["C", "4c", 0.1656, 0.25, 0.7549], ["C", "4c", 0.2474, 0.25, 0.4915]], "relaxed_in": "r²SCAN", "starting_structure": "a measured one from the Crystallography Open Database", "slab": {"atoms": 64, "thickness_A": 11.4, "surface_cell": {"a": 3.25, "b": 21.95, "gamma": 90.0}}}, "ground_state": {"method": "r²SCAN", "program": "dft", "energy_above_hull_meV_per_atom": 0, "magnetic_order": "antiferromagnetic"}, "notes_on_the_results": {"notes": ["The cut breaks 22.4 U–Mo (3.30 to 3.31 Å), 16.8 U–C (2.39 to 2.42 Å), 11.2 Mo–C (2.18 to 2.21 Å), 11.2 U–U (3.63 to 3.70 Å) and 5.6 Mo–Mo (2.89 Å) bonds per nm², for the two new faces together.", "The remaining notes are on the crystal's structure and ground state.", "The ground state's moments on uranium are the spins alone, without the orbital moments that spin–orbit coupling brings. The real moments on uranium, and their order, may be quite different, and in many such metals they vanish.", "Spin–orbit coupling takes the ground state's density of states at the Fermi level from 0.61 to 0.76 per eV per atom."]}, "run_times": {"this_property": ["The learned potential PET-OMat, first guess at the structure, which DFT may not use (32 atoms): 9 s on 4 vCPUs (AMD EPYC).", "The learned potential PET-OMat, screening and relaxations of candidate slabs, 5 runs: from 50 s (at most 96 atoms, 1 face) to 2.7 min (at most 155 atoms, 6 faces) on 16 vCPUs, summing to 8.7 min.", "r²SCAN relaxation in a fixed cell, 3 runs (spin-polarised, cell with vacuum): from 2.9 min (32 atoms, 48 k-points, 7 steps) to 12 min (96 atoms, 24 k-points, 8 steps) on 16 vCPUs, summing to 19 min.", "r²SCAN single point, 6 runs (spin-polarised): from 50 s (32 atoms, 510 k-points) to 9.9 min (96 atoms, 34 k-points, cell with vacuum) on 16 vCPUs, summing to 26 min.", "Together these used 14 vCPU-hours.", "These runs were for 3 cuts of its faces together."]}}